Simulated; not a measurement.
{"formula": "C2H9MnNO7P2", "space_group": "Cc", "property": "relaxed structure and formation energy", "method": {"name": "r²SCAN+U+rVV10 (U = 1.7 eV on Mn)", "program": "dft", "known_error": "On molecular and organic crystals with hydrogen in our tests, none with a Hubbard U, it put 14 formation energies 0.1 eV per atom below their measured enthalpies, and made volumes 5% too small, on average. Its competing phases and elements may have used any of our builds. Put on one zero, their energies agreed within 0.13 meV per atom in nine of ten, but about one magnetic run in fifty ended in another state."}, "notes": ["The hull is built from a list of measured and predicted phases of these elements, in the same method. Most of those were relaxed by a learned potential and then loosely by DFT, which in a few left the potential's cell as it was.", "The energies of the metals with a U, and of O₂, F₂ and Cl₂, each have a shift that is fitted to measured formation enthalpies.", "The formation energy leaves out zero-point energy, which matters with so much hydrogen, and in our tests those of compounds rich in N–H bonds lay 0.06 to 0.19 eV per atom below their measured enthalpies.", "An organic compound can lie far above the hull and still keep, since its bonds change only over high barriers.", "The groups are judged by their atoms' distances, and leave out bonds to metals.", "A label such as H1 counts that element's sites, in the structure's order.", "Our list of phases has no other structure of this formula, so none was compared.", "Its gap is called direct or indirect in the zone of the magnetic cell, which is twice as large as the crystal's primitive cell and folds its bands.", "In our tests on oxides of divalent Mn or Ni, the gap in r²SCAN with a U was mostly too narrow, by up to 1.8 eV.", "r²SCAN+U+rVV10 can choose the wrong magnetic order, or give one to a crystal that really has none."], "values": {"formation_energy_eV_per_atom": -1.208, "energy_above_hull_meV_per_atom": 96, "band_gap_eV": 4.52, "gap_is_direct": true, "least_direct_gap_eV": 4.52, "density_g_per_cm3": 2.43, "volume_Å3_per_atom": 8.57, "magnetic_order": "antiferromagnetic", "kind_of_order_is_decided_in_this_method": true, "net_moment_μB_per_formula_unit": 0.0, "covalent_groups_of_non_metals_per_formula_unit": {"C2H7NO6P2": 1, "H2O": 1}, "dimensions_of_bonding": 3, "is_polar": true, "nearest_neighbours_Å": {"H–O": 0.99, "N–H": 1.03, "H–C": 1.09, "P–O": 1.5, "Mn–O": 2.11}, "neighbours": {"N": "2 H at 1.03 and 1.05 Å (105° apart) and 2 C at 1.48 Å (C–N–C 116°)", "H1": "1 N at 1.05 Å, facing 1 O at 1.70 Å (N–H···O 169°)", "H2": "1 N at 1.03 Å, facing 1 O at 2.32 Å (N–H···O 136°)", "H3, H7 and H8": "1 O at 0.99 to 1.01 Å, facing 1 O at 1.63 to 1.72 Å (O–H···O 166 to 178°)", "H4, H5, H6 and H9": "1 C at 1.09 Å", "Mn": "6 O at 2.11 to 2.26 Å [MnO₆ octahedron, angles 79 to 105°]", "C1 and C2": "2 H at 1.09 Å (109 to 110° apart), 1 N at 1.48 Å and 1 P at 1.83 Å (N–C–P 113 to 116°)", "P1 and P2": "3 O at 1.50 to 1.58 Å and 1 C at 1.83 Å", "O1": "2 H at 0.99 Å (107° apart) and 1 Mn at 2.26 Å", "O2, O3, O4, O5 and O7": "1 P at 1.50 to 1.53 Å and 1 Mn at 2.11 to 2.24 Å (P–O–Mn 129 to 153°)", "O6": "1 H at 1.01 Å and 1 P at 1.58 Å"}, "lowest_mixture_of_other_formulas": [{"formula": "NH4H2PO4", "space_group": "Fdd2", "share_of_atoms": 0.273, "formation_energy_eV_per_atom": -1.314, "structure_is_from": "the Materials Project"}, {"formula": "Mn2P2O7", "space_group": "C2/m", "share_of_atoms": 0.25, "formation_energy_eV_per_atom": -2.441}, {"formula": "CH4", "space_group": "I-43m", "share_of_atoms": 0.227, "formation_energy_eV_per_atom": -0.258, "structure_is_from": "the Materials Project"}, {"formula": "(NH4)4P4O12", "space_group": "Cmce", "share_of_atoms": 0.204, "formation_energy_eV_per_atom": -1.352, "structure_is_from": "the Materials Project"}, {"formula": "C", "share_of_atoms": 0.045}], "energy_above_that_mixture_meV_per_atom": 96}, "measured": ["Measured at an unlisted temperature: a = 6.748 Å, b = 8.865 Å, c = 12.988 Å and β = 95.57° (Journal of Solid State Chemistry 179, 175, 2006; COD 1529030). The relaxed volume is 2.5% smaller. In the measured cell, the relaxed fractional coordinates put every atom but H within 0.06 Å of its measured place, and every H within 0.57 Å. A measured place of H is often rough, above all where it was found with X-rays, which hardly see H and put it too near the atom that it is bonded to.", "Measured: volume 8.79 Å³/atom (diffraction)."], "structure": {"cell": {"a": 6.696, "b": 8.768, "c": 12.903, "beta": 95.43}, "sites": [["N", "4a", 0.0035, 0.2355, 0.0003], ["H", "4a", 0.0282, 0.2159, 0.9222], ["H", "4a", 0.096, 0.3251, 0.0239], ["H", "4a", 0.1457, 0.1339, 0.777], ["H", "4a", 0.2125, 0.0691, 0.0421], ["H", "4a", 0.2701, 0.1223, 0.4456], ["H", "4a", 0.2817, 0.1623, 0.5812], ["H", "4a", 0.4165, 0.2927, 0.8689], ["H", "4a", 0.4189, 0.3091, 0.2582], ["H", "4a", 0.4601, 0.4925, 0.5464], ["Mn", "4a", 0.1028, 0.4615, 0.743], ["C", "4a", 0.0659, 0.1004, 0.0648], ["C", "4a", 0.2944, 0.2117, 0.5044], ["P", "4a", 0.0999, 0.3568, 0.4794], ["P", "4a", 0.1094, 0.8563, 0.7036], ["O", "4a", 0.0537, 0.2178, 0.7922], ["O", "4a", 0.0534, 0.4271, 0.5805], ["O", "4a", 0.1608, 0.469, 0.4004], ["O", "4a", 0.1865, 0.3079, 0.2052], ["O", "4a", 0.2696, 0.0296, 0.2465], ["O", "4a", 0.4123, 0.2431, 0.9393], ["O", "4a", 0.4148, 0.3729, 0.7553]], "relaxed_in": "r²SCAN+U+rVV10 (U = 1.7 eV on Mn)", "before_relaxation": {"source": "a measured one from the Crystallography Open Database", "space_group": "Cc", "cell": {"a": 6.748, "b": 8.865, "c": 12.988, "beta": 95.57}, "sites": [["N", "4a", 0, 0.233, 0], ["H", "4a", 0.0175, 0.2094, 0.934], ["H", "4a", 0.0811, 0.3111, 0.0183], ["H", "4a", 0.0962, 0.1612, 0.7439], ["H", "4a", 0.1874, 0.0608, 0.044], ["H", "4a", 0.2689, 0.1366, 0.4528], ["H", "4a", 0.2824, 0.1731, 0.5709], ["H", "4a", 0.4305, 0.2759, 0.8833], ["H", "4a", 0.4318, 0.2952, 0.2932], ["H", "4a", 0.4647, 0.4773, 0.5569], ["Mn", "4a", 0.1018, 0.4627, 0.742], ["C", "4a", 0.0652, 0.1009, 0.0668], ["C", "4a", 0.2944, 0.2166, 0.5033], ["P", "4a", 0.1, 0.3593, 0.4788], ["P", "4a", 0.1072, 0.8564, 0.7038], ["O", "4a", 0.0551, 0.2202, 0.7888], ["O", "4a", 0.0568, 0.4294, 0.5791], ["O", "4a", 0.1563, 0.4689, 0.3996], ["O", "4a", 0.178, 0.3063, 0.2056], ["O", "4a", 0.2703, 0.0329, 0.2453], ["O", "4a", 0.4145, 0.2402, 0.9401], ["O", "4a", 0.4158, 0.3769, 0.7551]]}}, "notes_on_the_results": {"notes": ["DFT reaches this structure both by itself and after a learned potential has taken the relaxation's first steps. No distortion of lower symmetry was looked for, except any that an order of spins or orbitals brings, so the crystal may be unstable against one.", "Through its 6 O, Mn shares corners with 5 P. Through its 3 O, P1 shares corners with 2 Mn. Through its 3 O, P2 shares corners with 3 Mn. That count leaves out N and C.", "The formation energy is relative to N₂ molecules, H₂ molecules, Mn's fitted energy, graphite, black P (measured enthalpies usually start from red P or else from white P, which lies higher) and O₂'s fitted energy.", "The relaxed crystal is itself among the listed phases, one from the Materials Project, and the Materials Project or the COD lists a sample in its space group.", "Occupations of the d shells' natural orbitals, out of 1 for each spin, with U = 1.7 eV on Mn: Mn, majority 1.00 × 3, 0.99 × 2 and minority 0.08, 0.07, 0.03, 0.02 × 2."]}, "run_times": {"relaxation_and_ground_state": ["The learned potential PET-OMat, first guess at the structure, which DFT may not use (44 atoms): 18 s on 4 vCPUs (AMD EPYC).", "r²SCAN+U+rVV10 single point, 16 runs (spin-polarised): from 10 s (44 atoms, 18 k-points, light settings) to 1.8 min (88 atoms, 72 k-points) on 16 vCPUs, summing to 6.3 min.", "r²SCAN+U+rVV10 relaxation, 2 runs (44 atoms, spin-polarised): 31 s (18 k-points, 10 steps) and 36 s (32 k-points, 8 steps) on 16 vCPUs (AMD EPYC).", "r²SCAN+U+rVV10 single point with band energies, 2 runs (88 atoms, 72 k-points, spin-polarised): 2.9 min (bands at 30 k-points) and 3.6 min (bands at 63 k-points) on 16 vCPUs (AMD EPYC).", "Together these used 3.7 vCPU-hours."]}}